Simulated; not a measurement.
{"title": "A matched pair for the selective deposition of HfO₂: Hf(NMe₂)₄, with EtI as the inhibitor, on W(110) and on Si₃N₄", "precursor": "Hf(NMe₂)₄ [tetrakis(dimethylamido)hafnium]", "inhibitor": "EtI [iodoethane]", "series": ["Selective deposition: each precursor, after EtI [iodoethane], on two surfaces. The first is bare W(110), and the second is amorphous Si₃N₄ with 4.3 NH₂ and 4.3 NH per nm²", "Selective deposition: Hf(NMe₂)₄ [tetrakis(dimethylamido)hafnium], after each inhibitor, on two surfaces. The first is bare W(110), and the second is amorphous Si₃N₄ with 4.3 NH₂ and 4.3 NH per nm²"], "method": "Plane-wave PAW DFT, on periodic slabs. Learned potentials quenched any glass and proposed the poses and paths, and r²SCAN+rVV10 refined the lowest, so it gives the structures, bond lengths and charges. The other functionals' energies are single points on those structures, with hybrids only where the slab has a gap. A lower pose or path may exist, and only a few sorts of first reaction were searched. On a layer those were up to three sorts at what is left of the surface, and one attack on the inhibitor.", "known_errors": "Such calculations failed our test of whether they predict a measured selectivity. A kinetic rule, which we fixed beforehand, turned their energies into a call of growth on one surface, on the other, or with no selectivity. It was right for 22 of 50 published cases (44%), where always saying “no selectivity” is right for 25. Of the 25 selective cases it got 6 and had 3 backwards, and it called 9 of the other 25 selective. Where all the functionals agreed it was right for 19 of 38. On 24 further cases it got 11, as does that same guess. This tests the slabs, the energies and that rule together, and says nothing of any one energy's accuracy. The simpler comparisons of rates that are given here weren't tested themselves, and neither they nor the methods' agreement should be read as a forecast of whether or where a film grows. Each surface is one small, ideal patch, which is taken to stay as it is. A rate is that of the most reactive site that was found, however scarce, so a face with few such sites can seem as reactive as one with many. Steps, grain boundaries, dirt, later reactions, the precursor's decomposition in the gas and the growth of nuclei are left out, so a ratio of first steps' rates isn't a film's selectivity. This method's transition states missed our check against measurements: r²SCAN+rVV10 put 18 of 19, mostly of small molecules on silicon and metals, lower against the gas than experiments do, and was off by 0.38 eV on average (76% of their mean size, or 3.7 decades in a rate at 250 °C), and rev-vdW-DF2 by 0.30 eV (59%). A second check judged r²SCAN+rVV10's mean errors by pass marks that we fixed beforehand. Its measurements are mostly of small molecules, and its desorptions mostly of weakly bound ones, near 200 K. The 55 free-energy barriers to desorption from metals were 22% off, mostly too high, which passes, but is no better than guessing one value for all (rev-vdW-DF2 was 30% off, mostly too low, and misses). Without Au and Ag r²SCAN+rVV10's error is 32%, which would miss. The 31 on bare oxides and graphite were 18% off, which passes (rev-vdW-DF2 was 29% off, and misses). The 20 prefactors of desorption were 1.5 decades off, mostly too high, which only just passes, but is no better than guessing one value for all. The 16 free-energy barriers to a first reaction on metals were 26% off, mostly too low, which misses (rev-vdW-DF2 was 26% off, mostly too low, and misses). The 14 free-energy barriers to a layer's decomposition on metals were 51% off, mostly too high, which misses, and is no better than guessing one value for all (rev-vdW-DF2 was 50% off, and misses). The worst was four times too high, in a perfect layer that left its fragments no free site, and 3 more layers gave no value. The 10 chances that a precursor reacts at a collision were 4.2 decades off, too high in 8, which misses, and is no better than guessing one value for all (rev-vdW-DF2 was 4.0 decades off, too high in 8, and misses). About half of those references are our estimates from the dose that saturates a face, whereas the calculation is for its best site. The 12 chances that H₂ or CH₄ reacts at a collision with a metal were 1.6 decades off, too high in 12, which passes (rev-vdW-DF2 was 1.0 decades off, too high in 10, and passes). The 43 full layers' densities were 27% off, which misses. On metals the outcome was right for 42 of 43 molecules that react on heating, and 18 of 27 that leave whole, which misses. Another 5 of its slowest cases hadn't ended. No rate was checked for a precursor of Mo, Ru or Hf, on a native oxide, or for any precursor on a layer. The Si₃N₄ slab isn't in its lowest form. The values here count from the slab as it was prepared, unless they say otherwise.", "definitions": "Energies are electronic ones, in eV, with no zero-point term. A binding energy, a top and a reaction energy count from the surface and the molecule apart, and are negative where they lie lower. A reaction's top is its highest saddle, or what stands in for one, and its products may lie higher still. Its barrier is that top above the whole molecule's bound state, as it's given. No barrier was searched between that state and the gas or a path's start, so the desorption barrier is taken as the binding's size. A reaction's values are those of the site where its path was followed, and its product may lie lower at another. A table of the fastest reaction's rates takes each method's own fastest at each temperature. But on a layer each reaction's way in from the gas was followed too, and gives the top where it's the harder step. A star marks what is bound to the surface, and ·H a molecule or ligand that has taken up a hydrogen.", "rates": {"about": "Rates are by transition-state theory, from each named method's energies on r²SCAN+rVV10's structures, with a value for each temperature. The spread is the range of the methods' logarithms. rev-vdW-DF2 and optB88-vdW are close kin, so their agreement shows little. Gases are ideal, with their translation, rigid rotation, symmetry number and spin. Calculated vibrations are r²SCAN+rVV10's harmonic ones, of the whole molecule and of the surface's light atoms that it engages. A small imaginary one counts as real, and any under 50 cm⁻¹ is raised to that. Estimated vibrations come from a rule of ours, which turns a gas's rigid motions into soft vibrations and is fitted to calculated ones, so their prefactors are only typical ones. On 919 calculated states, most of them outside that fit, it misses the free energy's thermal part by 12% on average (about 13-fold in a rate at 280 °C), and by far more with bulky ligands, so it's shifted to match a like calculated state where there is one. For a bulky precursor that is bonded or reacting on an insulator's layer, that shift instead comes from fits of ours to how tightly its structure is held, made on about 4,000 calculated states. With each face left out in turn, they miss those states' thermal part by 5% on average (about threefold in a rate at 250 °C). They're less sure in the most crowded states, and at a top that is no saddle. On a conductor's layer the same fits are used, and are less sure, since they were made on insulators. They're corrected there by half of their mean miss on the clean face, for that precursor or else for others. Every site is taken to cover 0.2 nm², to match the calculated one, to ignore its neighbours and to trap each molecule that strikes it while it's empty. Desorption follows from that by detailed balance. “At once” marks a constant over kT/h, about 10¹³ s⁻¹, where this theory fails and no spread is given. A reaction's rate is how fast an unreacted site is converted for good, if that were its only reaction. A product can fall back until its by-product leaves, or until a further step uses it up, which is assumed to take a second. Only the time that a site spends unreacted is counted, so a rate can exceed that step's. An H atom that splits off an arriving molecule on a metal is assumed not to return. The rate includes the wait for a molecule, so it can't exceed the collisions, and methods that all reach that limit may still differ on the barrier. Tunnelling, other conformers and a weakly bound molecule's free gliding are left out, so the spread isn't the whole error. These are single steps on an ideal face, and not rates of growth.", "celsius": [150, 250, 350], "pressures_Pa": {"precursor": 10, "inhibitor": 100}}, "surfaces": {"W(110)": {"is": "bare W(110)", "work_function_eV": {"r²SCAN+rVV10": 4.99}}, "Si₃N₄": {"is": "amorphous Si₃N₄ with 4.3 NH₂ and 4.3 NH per nm²", "note": "This is one patch of 1.2 nm² of one glass, whose sites differ from each other and from other patches'. Its top has tetrahedra that share an edge, which may be unusually reactive.", "slab's_band_edges_from_the_vacuum_eV": {"r²SCAN+rVV10": {"highest_filled": -4.53, "lowest_empty": -0.76}, "HSE06-D3(BJ)": {"highest_filled": -5.15, "lowest_empty": -0.75}}}}, "precursor_on_the_clean_surfaces": {"W(110)": {"cell": "1.13 nm², 64 atoms before the gas, 3×3 k-points and 510 eV", "whole_molecule": {"held_by": "3 bonds between its Hf and the face's W and 3 bonds between its N and the face's W", "shortest_distances_Å": {"its Hf to the face's W": 2.97, "its N to the face's W": 2.3}, "its_most_stretched_bond": "Hf–N, by 7%", "bader_charge_of_the_bound_molecule_e": -0.37, "binding_energy_eV": {"r²SCAN+rVV10": -4.02, "rev-vdW-DF2": -3.41, "optB88-vdW": -3.36, "spread": "0.66 eV (16%)"}, "vibrations": "calculated", "desorption": {"log10_prefactor_per_second_at_250_C": 23.8, "log10_rate_constant_per_second": {"r²SCAN+rVV10": [-23.7, -14.6, -8.5], "rev-vdW-DF2": [-16.6, -8.8, -3.6], "optB88-vdW": [-15.9, -8.3, -3.2], "spread": [7.8, 6.3, 5.3]}}}, "fastest_reaction_by_r²SCAN+rVV10_at_250_C": {"equation": "Hf(NMe₂)₄ → C₈H₂₃HfN₄* + H*, by C–H scission", "sort": "scission of one of its C–H bonds", "lengths_at_its_top_Å": {"C–H, parting": 1.48}, "bader_charge_of_the_gas's_atoms_at_its_end_e": -1.24, "barrier_eV": {"r²SCAN+rVV10": 0.4, "rev-vdW-DF2": 0.37, "optB88-vdW": 0.44, "spread": "0.07 eV (18%)"}, "top_eV": {"r²SCAN+rVV10": -3.62, "rev-vdW-DF2": -3.04, "optB88-vdW": -2.92, "spread": "0.70 eV (19%)"}, "reaction_energy_eV": {"r²SCAN+rVV10": -4.89, "rev-vdW-DF2": -4.13, "optB88-vdW": -3.96, "spread": "0.93 eV (19%)"}, "vibrations": "calculated", "log10_prefactor_per_second_at_250_C": 13.2}, "log10_rate_of_the_fastest_reaction_per_site_per_second": {"r²SCAN+rVV10": [4.1, 4.1, 4.0], "rev-vdW-DF2": [4.1, 4.1, 4.0], "optB88-vdW": [4.1, 4.1, 4.0], "spread": [0.0, 0.0, 0.0]}, "other_reactions": [{"equation": "Hf(NMe₂)₄ → Hf(NMe₂)₃* + NMe₂*", "doubts": ["Some of these results are doubtful; see the notes after them."], "r²SCAN+rVV10": {"reaction_energy_eV": -4.24}, "notes_on_the_results": {"doubts": ["At 250 °C its product mostly falls back.", "One of its bonds parts where no saddle was located, so its saddle is that of another stage."]}}]}, "Si₃N₄": {"cell": "1.16 nm², 105 atoms before the gas, 1×1 k-points and 510 eV", "doubts": ["Some of these results are doubtful; see the notes after them."], "whole_molecule": {"held_by": "1 bond between its N and the face's Si and 2 bonds between its Hf and the face's N", "shortest_distances_Å": {"its N to the face's Si": 1.94, "its Hf to the face's N": 2.43}, "its_most_stretched_bond": "Hf–N, by 20%", "bader_charge_of_the_bound_molecule_e": -0.08, "binding_energy_eV": {"r²SCAN+rVV10": -1.25, "rev-vdW-DF2": -0.98, "optB88-vdW": -1.29, "HSE06-D3(BJ)": -1.34, "ωB97M-V": -1.46, "spread": "0.48 eV (38%)"}, "vibrations": "calculated", "desorption": {"log10_prefactor_per_second_at_250_C": 23.6, "log10_rate_constant_per_second": {"r²SCAN+rVV10": [10.5, 13.0, "at once"], "rev-vdW-DF2": ["at once", "at once", "at once"], "optB88-vdW": [9.9, 12.6, "at once"], "HSE06-D3(BJ)": [9.3, 12.1, "at once"], "ωB97M-V": [7.9, 10.9, 13.0]}}}, "fastest_reaction_by_r²SCAN+rVV10_at_250_C": {"equation": "N–H* + Hf(NMe₂)₄ → N–Hf(NMe₂)₃* + HNMe₂", "doubts": ["Some of these results are doubtful; see the notes after them."], "sort": "exchange of its NMe₂ with the face's N–H", "lengths_at_its_top_Å": {"N–H, parting": 1.32, "H–N, forming": 1.27, "Hf–N, forming": 2.56}, "barrier_eV": {"r²SCAN+rVV10": 0.34, "rev-vdW-DF2": 0.35, "optB88-vdW": 0.35, "HSE06-D3(BJ)": 0.41, "ωB97M-V": 0.47, "spread": "0.13 eV (38%)"}, "top_eV": {"r²SCAN+rVV10": -0.91, "rev-vdW-DF2": -0.63, "optB88-vdW": -0.94, "HSE06-D3(BJ)": -0.93, "ωB97M-V": -0.99, "spread": "0.36 eV (40%)"}, "reaction_energy_with_the_by_product_in_the_gas_eV": {"r²SCAN+rVV10": -0.33, "rev-vdW-DF2": -0.21, "optB88-vdW": -0.4, "HSE06-D3(BJ)": -0.52, "ωB97M-V": -0.39, "spread": "0.31 eV (94%)"}, "the_same_with_the_product_settled_to_a_lower_form_which_the_rates_do_not_use_eV": {"r²SCAN+rVV10": -1.11, "rev-vdW-DF2": -0.92, "optB88-vdW": -1.14, "HSE06-D3(BJ)": -1.28, "ωB97M-V": -1.27, "spread": "0.36 eV (32%)"}, "desorption_barrier_of_the_by_product_eV": {"r²SCAN+rVV10": 0.65, "rev-vdW-DF2": 0.51, "optB88-vdW": 0.64, "HSE06-D3(BJ)": 0.53, "ωB97M-V": 0.73, "spread": "0.22 eV (34%)"}, "vibrations": "calculated", "log10_prefactor_per_second_at_250_C": 13.1, "notes_on_the_results": {"doubts": ["A neighbouring proton served, and at the path's end its group hasn't got the reacting group's own in return.", "On its path the molecule comes near its periodic image, so the values include that contact."]}}, "log10_rate_of_the_fastest_reaction_per_site_per_second": {"r²SCAN+rVV10": [3.3, 1.8, 0.5], "rev-vdW-DF2": [0.6, -0.8, -1.7], "optB88-vdW": [3.8, 2.1, 0.8], "HSE06-D3(BJ)": [3.8, 2.1, 0.7], "ωB97M-V": [3.9, 2.6, 1.1], "spread": [3.3, 3.4, 2.8]}, "other_reactions": [{"equation": "Hf(NMe₂)₄ → HfC₈H₂₄N₄*, with new covalent bonds, with further changes of bonds", "doubts": ["Some of these results are doubtful; see the notes after them."], "r²SCAN+rVV10": {"reaction_energy_eV": -2.14}, "notes_on_the_results": {"doubts": ["Bonds other than its own changed too, and the energies include that.", "Its reaction energy is that of a lower form of the product, to which no way was calculated."]}}], "notes_on_the_results": {"doubts": ["The bound molecule has a bond far longer than in the gas (Hf–N, by 20%), so it's only loosely called whole."]}}}, "inhibitor_on_the_clean_surfaces": {"W(110)": {"cell": "1.13 nm², 64 atoms before the gas, 3×3 k-points and 510 eV", "whole_molecule": {"held_by": "2 bonds between its I and the face's W", "shortest_distances_Å": {"its I to the face's W": 2.81}, "its_most_stretched_bond": "C–I, by 4%", "bader_charge_of_the_bound_molecule_e": -0.06, "binding_energy_eV": {"r²SCAN+rVV10": -1.55, "rev-vdW-DF2": -1.33, "optB88-vdW": -1.3, "spread": "0.25 eV (16%)"}, "vibrations": "calculated", "desorption": {"log10_prefactor_per_second_at_250_C": 16.3, "log10_rate_constant_per_second": {"r²SCAN+rVV10": [-1.2, 2.2, 4.4], "rev-vdW-DF2": [1.4, 4.3, 6.2], "optB88-vdW": [1.8, 4.6, 6.5], "spread": [3.0, 2.4, 2.1]}}}, "fastest_reaction_by_r²SCAN+rVV10_at_250_C": {"equation": "EtI → C₂H₅* + I*", "sort": "a reaction in which its C–I bond parts", "lengths_at_its_top_Å": {"C–I, parting": 2.63}, "bader_charge_of_the_gas's_atoms_at_its_end_e": -1.0, "barrier_eV": {"r²SCAN+rVV10": 0.19, "rev-vdW-DF2": 0.2, "optB88-vdW": 0.18, "spread": "0.02 eV (11%)"}, "top_eV": {"r²SCAN+rVV10": -1.36, "rev-vdW-DF2": -1.13, "optB88-vdW": -1.11, "spread": "0.25 eV (18%)"}, "reaction_energy_eV": {"r²SCAN+rVV10": -3.79, "rev-vdW-DF2": -3.28, "optB88-vdW": -3.1, "spread": "0.69 eV (18%)"}, "vibrations": "calculated and estimated", "log10_prefactor_per_second_at_250_C": 13.6}, "log10_rate_of_the_fastest_reaction_per_site_per_second": {"r²SCAN+rVV10": [5.3, 5.3, 5.2], "rev-vdW-DF2": [5.3, 5.3, 5.2], "optB88-vdW": [5.3, 5.3, 5.2], "spread": [0.0, 0.0, 0.0]}, "other_reactions": [{"equation": "EtI → C₂H₄* + I* + H*, in which further bonds part too (one of its paths)", "r²SCAN+rVV10": {"reaction_energy_eV": -4.61}, "notes_on_the_results": {"doubts": ["Bonds other than its own changed too, and the energies include that."]}}, {"equation": "EtI → C₂H₄* + I* + H*, in which further bonds part too (one of its paths)", "r²SCAN+rVV10": {"reaction_energy_eV": -4.61}, "notes_on_the_results": {"doubts": ["Bonds other than its own changed too, and the energies include that."]}}]}, "Si₃N₄": {"cell": "1.16 nm², 105 atoms before the gas, 1×1 k-points and 510 eV", "whole_molecule": {"held_by": "no bond or hydrogen bond, going by distances", "shortest_distances_Å": {"its I to the face's H": 2.89}, "bader_charge_of_the_bound_molecule_e": -0.01, "binding_energy_eV": {"r²SCAN+rVV10": -0.6, "rev-vdW-DF2": -0.52, "optB88-vdW": -0.65, "HSE06-D3(BJ)": -0.71, "ωB97M-V": -0.62, "spread": "0.19 eV (32%)"}, "vibrations": "calculated", "desorption": {"log10_prefactor_per_second_at_250_C": 16.4, "log10_rate_constant_per_second": {"r²SCAN+rVV10": [10.5, 11.7, 12.4], "rev-vdW-DF2": [11.4, 12.4, 13.0], "optB88-vdW": [9.9, 11.1, 12.0], "HSE06-D3(BJ)": [9.2, 10.6, 11.5], "ωB97M-V": [10.2, 11.4, 12.2], "spread": [2.2, 1.8, 1.5]}}}, "fastest_reaction_by_r²SCAN+rVV10_at_250_C": {"equation": "N–H* + EtI → N–C₂H₅* + HI", "sort": "exchange of its I with the face's N–H", "lengths_at_its_top_Å": {"N–H, parting": 1.01, "C–I, parting": 2.81, "H–I, forming": 2.98, "C–N, forming": 2.2}, "barrier_eV": {"r²SCAN+rVV10": 1.23, "rev-vdW-DF2": 1.17, "optB88-vdW": 1.17, "HSE06-D3(BJ)": 1.38, "ωB97M-V": 1.48, "spread": "0.31 eV (25%)"}, "top_eV": {"r²SCAN+rVV10": 0.63, "rev-vdW-DF2": 0.65, "optB88-vdW": 0.52, "HSE06-D3(BJ)": 0.67, "ωB97M-V": 0.85, "spread": "0.33 eV (52%)"}, "reaction_energy_with_the_by_product_in_the_gas_eV": {"r²SCAN+rVV10": 0.26, "rev-vdW-DF2": 0.22, "optB88-vdW": 0.2, "HSE06-D3(BJ)": 0.2, "ωB97M-V": 0.18, "spread": "0.08 eV (31%)"}, "vibrations": "calculated", "log10_prefactor_per_second_at_250_C": 12.7}, "log10_rate_of_the_fastest_reaction_per_site_per_second": {"r²SCAN+rVV10": [-7.1, -5.5, -4.4], "rev-vdW-DF2": [-7.4, -5.7, -4.6], "optB88-vdW": [-5.8, -4.5, -3.5], "HSE06-D3(BJ)": [-7.7, -6.0, -4.8], "ωB97M-V": [-9.8, -7.7, -6.2], "spread": [4.0, 3.2, 2.7]}}}, "inhibitor_layers": {"W(110)": {"form": "a layer of C₂H₄ and I from EtI, held by C–W bonds (EtI → C₂H₄* + I* + ½ H₂)", "doubts": ["Some of these results are doubtful; see the notes after them."], "molecules_in_the_cell": 4, "molecules_per_nm2": 2.7, "height_Å": 2.7, "bonds_to_the_face_of_its_largest_fragment": {"C–W": {"for_each_molecule": 4.0, "mean_Å": 2.34}}, "share_of_the_face_hidden_from_above": 0.81, "widest_opening_from_above_Å": 1.7, "widest_opening_with_one_missing_Å": 4.5, "energy_of_adding_the_first_eV": {"r²SCAN+rVV10": -3.46, "rev-vdW-DF2": -3.06, "optB88-vdW": -2.9, "spread": "0.56 eV (16%)"}, "notes_on_the_results": {"doubts": ["A lone molecule's first product reacted further as DFT relaxed it, and the layer is of what it became. In a crowded layer that might not happen."]}}, "Si₃N₄": {"form": "a layer of C₂H₅ from EtI, held by C–N bonds, in place of some of the face's H (EtI + H* → C₂H₅* + HI)", "molecules_in_the_cell": 6, "molecules_per_nm2": 5.2, "height_Å": 2.8, "bonds_to_the_face": {"C–N": {"for_each_molecule": 1.0, "mean_Å": 1.46}}, "share_of_the_face_hidden_from_above": 0.79, "widest_opening_from_above_Å": 2.7, "widest_opening_with_one_missing_Å": 3.1, "face's_protons_left_in_the_cell": {"N–H": 9}, "energy_of_adding_the_first_eV": {"r²SCAN+rVV10": 0.18, "rev-vdW-DF2": 0.14, "optB88-vdW": 0.08, "HSE06-D3(BJ)": 0.11, "ωB97M-V": 0.08, "spread": "0.10 eV (56%)"}, "notes_on_the_results": {"doubts": ["By r²SCAN+rVV10 this form wouldn't be taken up in 100 s at 100 Pa and then stay for a second, between 100 and 300 °C, so the layer may not form.", "At 200 °C, with the inhibitor at 100 Pa and what it gives off at 0.1 Pa, this layer's free energy is about 0.3 eV a cell above that of a layer of 1 molecule, by r²SCAN+rVV10 and a lone molecule's thermal terms. So it would fill only with more of the inhibitor, or less of that gas."]}}}, "precursor_on_a_full_layer": {"W(110)": {"cell": "1.48 nm², with 112 atoms in the slab and its layer, 2×2 k-points and a cutoff of 510 eV", "whole_molecule": {"held_by": "no bond or hydrogen bond, going by distances", "shortest_distances_Å": {"its Hf to an inhibitor's H": 3.2}, "height_of_its_Hf_above_the_undisturbed_layer's_highest_heavy_atom_Å": 3.4, "bader_charge_of_the_bound_molecule_e": -0.01, "binding_energy_eV": {"r²SCAN+rVV10": -0.82, "rev-vdW-DF2": -0.67, "optB88-vdW": -0.95, "spread": "0.28 eV (34%)"}, "vibrations": "estimated", "desorption": {"log10_prefactor_per_second_at_250_C": 19.1, "log10_rate_constant_per_second": {"r²SCAN+rVV10": [10.7, 12.3, "at once"], "rev-vdW-DF2": [12.4, "at once", "at once"], "optB88-vdW": [9.1, 11.0, 12.3], "spread": [3.3, null, null]}}}, "fastest_reaction_by_r²SCAN+rVV10_at_250_C": {"equation": "Hf(NMe₂)₄ → C₈H₂₃HfN₄* + H*, by C–H scission", "doubts": ["Some of these results are doubtful; see the notes after them."], "sort": "scission of one of its C–H bonds", "lengths_at_its_top_Å": {"C–H, parting": 1.7}, "barrier_eV": {"r²SCAN+rVV10": 1.32, "rev-vdW-DF2": 1.27, "optB88-vdW": 1.18, "spread": "0.14 eV (11%)"}, "top_eV": {"r²SCAN+rVV10": 0.5, "rev-vdW-DF2": 0.6, "optB88-vdW": 0.23, "spread": "0.37 eV (74%)"}, "reaction_energy_eV": {"r²SCAN+rVV10": -0.16, "rev-vdW-DF2": 0.06, "optB88-vdW": -0.2, "spread": "0.26 eV (162%)"}, "vibrations": "estimated", "log10_prefactor_per_second_at_250_C": 11.5, "notes_on_the_results": {"doubts": ["By r²SCAN+rVV10 at 250 °C its H could return within a second, so its rate holds only if that H is carried off.", "The search moved inhibitors by up to 2.1 Å across the face, and the energies include that. No barrier to those moves was calculated, so the layer may block more than this shows."]}}, "log10_rate_of_the_fastest_reaction_per_site_per_second": {"r²SCAN+rVV10": [-8.7, -7.8, -7.1], "rev-vdW-DF2": [-9.9, -8.8, -7.9], "optB88-vdW": [-5.5, -5.2, -5.0], "spread": [4.4, 3.6, 2.9]}, "other_reactions": [{"equation": "[I]* + Hf(NMe₂)₄ → NMe₂* + [I]Hf(NMe₂)₃, where the inhibitor's group is in square brackets", "doubts": ["Some of these results are doubtful; see the notes after them."], "r²SCAN+rVV10": {"reaction_energy_with_the_by_product_in_the_gas_eV": 0.35}, "notes_on_the_results": {"doubts": ["Its saddle wasn't followed down to the reactants and the products.", "The surface without what leaves was built afresh from the undisturbed layer, which gave a lower form than the search's own. No path to that form was searched."]}}]}, "Si₃N₄": "It wasn't calculated, since this layer isn't shown to stay at any of these temperatures, by any of the methods."}, "precursor_on_a_layer_with_one_molecule_missing": {"W(110)": {"cell": "1.48 nm², with 105 atoms in the slab and its layer, 2×2 k-points and a cutoff of 510 eV", "whole_molecule": {"held_by": "no bond or hydrogen bond, going by distances", "shortest_distances_Å": {"its H to the face's W": 2.49}, "height_of_its_Hf_above_the_undisturbed_layer's_highest_heavy_atom_Å": 2.9, "bader_charge_of_the_bound_molecule_e": -0.03, "binding_energy_eV": {"r²SCAN+rVV10": -1.06, "rev-vdW-DF2": -0.85, "optB88-vdW": -1.11, "spread": "0.26 eV (25%)"}, "vibrations": "estimated", "desorption": {"log10_prefactor_per_second_at_250_C": 19.1, "log10_rate_constant_per_second": {"r²SCAN+rVV10": [7.8, 10.0, 11.4], "rev-vdW-DF2": [10.3, 12.0, 13.1], "optB88-vdW": [7.1, 9.4, 11.0], "spread": [3.2, 2.6, 2.1]}}}, "fastest_reaction_by_r²SCAN+rVV10_at_250_C": {"equation": "Hf(NMe₂)₄ → C₈H₂₃HfN₄* + H*, by C–H scission", "doubts": ["Some of these results are doubtful; see the notes after them."], "sort": "scission of one of its C–H bonds", "lengths_at_its_top_Å": {"C–H, parting": 1.41}, "barrier_eV": {"r²SCAN+rVV10": 0.75, "rev-vdW-DF2": 0.86, "optB88-vdW": 1.03, "spread": "0.28 eV (37%)"}, "reaction_energy_eV": {"r²SCAN+rVV10": -1.81, "rev-vdW-DF2": -1.37, "optB88-vdW": -1.45, "spread": "0.44 eV (24%)"}, "vibrations": "estimated", "log10_prefactor_per_second_at_250_C": 9.2, "notes_on_the_results": {"doubts": ["The search met a form of the layer that lies 0.28 eV below the one that it was given, and its energies count from that.", "The search moved inhibitors by up to 3.3 Å across the face, and the energies include that. No barrier to those moves was calculated, so the layer may block more than this shows."]}}, "log10_rate_of_the_fastest_reaction_per_site_per_second": {"r²SCAN+rVV10": [-1.9, -2.7, -3.2], "rev-vdW-DF2": [-5.6, -5.7, -5.7], "optB88-vdW": [-4.6, -4.9, -5.0], "spread": [3.7, 3.0, 2.5]}, "notes_on_the_results": {"doubts": ["The search met a form of the layer that lies 0.28 eV below the one that it was given, and its energies count from that."]}}, "Si₃N₄": "It wasn't calculated, since this layer isn't shown to stay at any of these temperatures, by any of the methods."}, "comparison": {"about": "These are calculated steps on ideal slabs, and no forecast of whether or where a film grows, even where the methods agree. A rule that we built on such steps called 22 of 50 published cases of selective deposition rightly (44%), where always saying “no selectivity” gets 25. What follows comes from the same states as the rates above. The precursor's uptake is how often an empty site gains it for at least a second. Where the bound molecule stays that long, every collision is assumed to count, less any that a calculated saddle before that state turns back. Otherwise it's the collisions times the chance of its likeliest reaction that leaves its central atom there. It has a range where a product can fall back or carry that atom off, or where the whole molecule, if it ignored its neighbours, would fill most sites but leaves within a second, as the further step that uses that state up takes a second or no time. Where r²SCAN+rVV10 has a by-product leave within that second, its calculated exit is the further step, and gives no range. By our own criterion the inhibitor stays where a lone molecule takes the layer's form within 100 s at 100 Pa, and then can't return to the gas within a second. A form that loses an H to a metal, or an acidic one to a bare metallic nitride's N or a metal's adsorbed O (whose hop to the metal is assumed), stays instead unless it's over 0.2 eV uphill in free energy, with that H adsorbed or gone as H₂ at 0.1 Pa, and always where we lack the H's energy. The layer is then taken to be complete, unless heat removes one of its molecules, or takes one over the top of a scission on a metal (other than a β hydrogen's), within a second, which may only thin it, and the precursor then has no rate. Nor has it where a form that wouldn't last crosses such a top, or loses one of two fragments other than H, sooner than it returns to the gas. Otherwise, where no form stays the surface is taken to be clean, though a few molecules may still break there, and where only another form does, whose layer wasn't calculated, the precursor has no rate. A layer is full by our own cut-off on what a further molecule gains, and a missing molecule's site is as it was before the inhibitor came. Further bonds, cross-links and reactions of a molecule's leftover ligands are left out, and only a few sorts of loss were searched. A form that has given off a by-product is assumed not to return, though on a hydroxylated oxide it might, by taking a neighbouring OH's proton.", "the_inhibitor's_fate": {"W(110)": {"note": "These leave out its decomposition, which has no calculated rate.", "r²SCAN+rVV10": ["stays as fragments unless it decomposes", "stays as fragments unless it decomposes", "stays as fragments unless it decomposes"], "rev-vdW-DF2": ["stays as fragments unless it decomposes", "stays as fragments unless it decomposes", "stays as fragments unless it decomposes"], "optB88-vdW": ["stays as fragments unless it decomposes", "stays as fragments unless it decomposes", "stays as fragments unless it decomposes"]}, "Si₃N₄": {"r²SCAN+rVV10": ["reacts too slowly to stay", "reacts too slowly to stay", "reacts too slowly to stay"], "rev-vdW-DF2": ["reacts too slowly to stay", "reacts too slowly to stay", "reacts too slowly to stay"], "optB88-vdW": ["reacts too slowly to stay", "reacts too slowly to stay", "reacts too slowly to stay"], "HSE06-D3(BJ)": ["reacts too slowly to stay", "reacts too slowly to stay", "reacts too slowly to stay"], "ωB97M-V": ["reacts too slowly to stay", "reacts too slowly to stay", "reacts too slowly to stay"]}}, "log10_of_the_precursor's_uptake_on_W(110)_over_that_on_Si₃N₄": {"without the inhibitor": {"r²SCAN+rVV10": [0.8, 2.3, 3.5], "rev-vdW-DF2": [3.5, 4.9, 5.8], "optB88-vdW": [0.3, 1.9, 3.3], "spread": [3.2, 3.0, 2.5]}}, "at_250_C": {"the inhibitor": "By r²SCAN+rVV10, on W(110) the inhibitor stays as fragments unless it decomposes, and on Si₃N₄ it reacts too slowly to stay. On W(110) the layer is of what a lone molecule went on to become (EtI → C₂H₄* + I* + ½ H₂) after scission of its C–I bond, which might not happen in a crowd. On W(110) no rate is given for the layer's loss by heat or H₂O.", "without the inhibitor": "By r²SCAN+rVV10, on W(110) the precursor binds by 4.0 eV and stays, and is assumed to be taken up at every collision, which is an upper limit, as any barrier on its way in is left out. On Si₃N₄ the precursor is taken up by reacting (N–H* + Hf(NMe₂)₄ → N–Hf(NMe₂)₃* + HNMe₂), at about 10^2 s⁻¹. Its calculated uptake is at least tenfold faster on W(110) by all 3 methods. It's over 1 s⁻¹ on both by r²SCAN+rVV10 and optB88-vdW."}}, "run_times": {"about": "Measured hours of all the calculations that this pair draws on, most of which other records share. A card is a GPU.", "programs": ["dft", "dft", "PET-MAD-S 1.6.0", "simple-dftd3 1.7"], "r²SCAN+rVV10": {"core_hours": 1319.27}, "rev-vdW-DF2": {"core_hours": 149.76}, "optB88-vdW": {"core_hours": 129.5}, "HSE06-D3(BJ)": {"core_hours": 9.95, "card_hours": 0.06}, "ωB97M-V": {"core_hours": 28.37, "card_hours": 0.1}, "searches, and other runs": {"core_hours": 339.35, "card_hours": 0.21}}}